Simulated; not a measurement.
{"molecule": "Rh(NH2)(chd)", "what": "The cross section and rate for the ionisation of amido(1,3-cyclohexadiene)rhodium by electrons, with its polarisability, in the gas", "formula": "C6H10NRh", "ligands": {"NH2": "amido", "chd": "1,3-cyclohexadiene"}, "about": "Each species is calculated as one molecule in vacuum, in its lowest form found. Molecules are chosen to fill series, and some have never been made.", "series": ["The ions of Rh(chd)X, in the gas"], "method": {"structure": "The lowest form found of the neutral, a singlet, from starts that the learned potential OrbMol-v2 proposed. It was relaxed in ωB97X-D3(BJ), in PySCF.", "cross_section": "The binary-encounter-Bethe (BEB) model of Kim and Rudd (Phys. Rev. A 50, 3954), a formula with no fitted constant, on the binding and kinetic energies of Hartree–Fock orbitals from PySCF 2.15.1. Those are in def2-TZVP. The level with the largest share (64%) of the orbital that ωB97X-D3(BJ)'s ion lacks is moved to ωB97M-V's vertical ionisation energy, as is any that lies above that, and the others keep Hartree–Fock's energies, which are often too deep. The rates depend strongly on those levels, so they're rougher than the peak. It's the total over all the ions that a collision gives, but leaves out excitation followed by autoionisation. Orbitals of like energies are listed together. Atoms beyond Ne have that basis uncontracted, and SBKJC core potentials, after Huo and Kim (Chem. Phys. Lett. 319, 576). Ionisation from those cores is left out.", "on_G₀W₀'s_levels": "The same sum, on ωB97X-D3(BJ)'s orbitals in that basis, with their binding energies from PySCF's G₀W₀ (density-fitted, by analytic continuation), and with no level moved. Each estimates a band of the photoelectron spectrum, without spin–orbit coupling, though beyond about 20 eV a real band often breaks up into satellites. Levels that DFT puts deeper than 40 eV only keep DFT's energies, and are marked so. A level's make-up is Löwdin's, in the free atoms' orbitals.", "dipole_and_polarisability": "ωB97M-V without its VV10 term, in PySCF, with all electrons in x2c-TZVPPall and diffuse functions. The polarisability is the electronic part alone, from the dipole in small static fields."}, "checks_against_measurements": ["On 1 measured peak cross section of a transition metal's compound, BEB on Hartree–Fock's levels is off by 0.30 Å² (2.0%), but that is too few to judge. BEB on G₀W₀'s levels is off by 9.7%.", "The rates, and the cross sections away from the peak, aren't checked.", "On 23 measured first photoelectron bands of transition metals' compounds (mostly closed shells), G₀W₀ is off by a mean of 0.25 eV (2.6%) and at most 0.7 eV, which passes the limit of 5% that was set beforehand. Their deeper levels aren't checked.", "On 16 measured polarisabilities (of hydrides, halides, three metallocenes and OsO4), ωB97M-V is off by a mean of 0.31 Å³ (3.6%), which passes the limit of 6% that was set beforehand, as do its trends. It had no case like this one, so this counts as unchecked."], "vertical_ionisation_energy_eV": {"ωB97M-V": 7.46, "PBE0-D3(BJ)": 7.34, "r²SCAN-D4": 7.28, "B2GP-PLYP-D3(BJ)": 7.6, "CCSD(T)": 7.6}, "Hartree–Fock_orbitals_[binding_eV,kinetic_eV,electrons]": [[8.6, 42.9, 2], [8.8, 47.4, 2, "moved to the ionisation energy"], [10.5, 66.7, 2], [10.6, 49.0, 2], [11.0, 66.0, 2], [11.3, 65.3, 2], [12.0, 35.5, 2], [13.1, 38.6, 2], [13.3, 37.5, 2], [13.9, 29.8, 2], [14.5, 42.6, 2], [15.5, 33.9, 4], [16.3, 34.8, 4], [17.0, 24.9, 2], [18.4, 34.8, 2], [19.3, 27.2, 2], [22.7, 37.1, 4], [27.6, 39.3, 4], [28.8, 49.8, 2], [31.2, 37.9, 2], [64.1, 64.9, 6], [101.6, 43.3, 2], [305.9, 435.9, 12], [421.7, 601.9, 2]], "BEB_cross_section_Å²": {"8 eV": 0.106, "10 eV": 0.75, "12 eV": 1.79, "15 eV": 4.07, "20 eV": 8.55, "30 eV": 15.2, "50 eV": 20.9, "70 eV": 22.2, "100 eV": 21.8, "200 eV": 17.5, "500 eV": 10.4, "1000 eV": 6.36}, "its_peak": {"eV": 76, "Å²": 22.3}, "BEB_rate_coefficient_for_Maxwellian_electrons_m³_per_s": {"kT = 2 eV": {"value": 1e-15, "with_the_methods'_highest_and_lowest_ionisation_energies": [9.7e-16, 1.1e-15]}, "kT = 3 eV": {"value": 6.2e-15, "with_the_methods'_highest_and_lowest_ionisation_energies": [6.1e-15, 6.5e-15]}, "kT = 5 eV": {"value": 3.4e-14, "with_the_methods'_highest_and_lowest_ionisation_energies": [3.3e-14, 3.5e-14]}, "kT = 10 eV": {"value": 1.6e-13, "with_the_methods'_highest_and_lowest_ionisation_energies": [1.6e-13, 1.6e-13]}}, "on_G₀W₀'s_levels": {"G₀W₀_levels_[binding_eV,kinetic_eV,electrons,make-up]": [[7.6, 54.5, 2, "46% Rh 4d, 29% N 2p"], [7.9, 50.3, 2, "35% Rh 4d, 31% N 2p"], [8.2, 67.1, 2, "80% Rh 4d"], [8.5, 69.4, 2, "81% Rh 4d"], [9.3, 53.7, 2, "50% Rh 4d, 31% C 2p"], [10.1, 46.5, 2, "32% C 2p, 31% Rh 4d"], [11.1, 36.2, 2, "74% C 2p"], [11.9, 38.1, 2, "66% C 2p"], [12.2, 37.2, 2, "71% C 2p, 20% H 1s"], [12.9, 32.3, 2, "58% C 2p, 28% H 1s"], [13.0, 41.3, 2, "36% C 2p, 33% N 2p"], [14.1, 35.2, 4, "72% C 2p"], [14.6, 34.4, 2, "65% C 2p"], [15.2, 36.3, 2, "58% N 2p, 29% H 1s"], [15.6, 24.9, 2, "71% C 2p, 23% H 1s"], [16.6, 35.8, 2, "37% H 1s, 34% C 2p"], [17.3, 26.8, 2, "59% C 2p, 26% H 1s"], [19.7, 38.2, 2, "44% C 2p, 34% C 2s"], [20.1, 37.9, 2, "40% C 2p, 35% C 2s"], [23.4, 41.1, 2, "59% C 2s, 23% C 2p"], [24.0, 39.4, 2, "56% C 2s, 23% C 2p"], [24.8, 50.9, 2, "61% N 2s, 30% H 1s"], [26.4, 38.4, 2, "65% C 2s"], [55.8, 65.4, 4, "99% Rh 4p", "DFT's"], [56.7, 64.8, 2, "97% Rh 4p", "DFT's"], [89.4, 43.9, 2, "96% Rh 4s", "DFT's"], [279.9, 435.5, 12, "99% C 1s", "DFT's"], [391.0, 601.5, 2, "100% N 1s", "DFT's"]], "BEB_cross_section_Å²": {"8 eV": 0.0991, "10 eV": 1.29, "12 eV": 2.95, "15 eV": 6.1, "20 eV": 11.7, "30 eV": 19.3, "50 eV": 25.3, "70 eV": 26.5, "100 eV": 25.7, "200 eV": 20.4, "500 eV": 12.0, "1000 eV": 7.27}, "its_peak": {"eV": 72, "Å²": 26.5}, "BEB_rate_coefficient_for_Maxwellian_electrons_m³_per_s": {"kT = 2 eV": 1.6e-15, "kT = 3 eV": 9.3e-15, "kT = 5 eV": 4.7e-14, "kT = 10 eV": 2.1e-13}, "agreement": "Its first level, at 7.56 eV, is 1% above ωB97M-V's vertical ionisation energy without its spin–orbit shift. Its peak is 19% above that on Hartree–Fock's levels, and its rate at kT = 3 eV is 49% above theirs."}, "in_ωB97M-V": {"dipole_moment_D": 1.18, "mean_polarisability_Å³": 16.8}, "atoms_in_ωB97X-D3(BJ)_Å": "Rh 0.000 0.000 0.000; N -1.826 -0.519 0.216; H -2.179 -0.758 1.136; H -2.600 -0.471 -0.431; C 0.468 1.066 -2.658; C 1.200 -0.291 -2.610; C 1.599 -0.639 -1.185; C 2.069 0.364 -0.287; C 1.327 1.576 -0.301; C 0.248 1.604 -1.252; H 1.041 1.810 -3.241; H -0.507 0.962 -3.157; H 0.548 -1.091 -2.992; H 2.099 -0.285 -3.253; H 1.994 -1.651 -1.038; H 2.782 0.151 0.514; H 1.476 2.345 0.462; H -0.461 2.434 -1.163", "run_times": ["ωB97X-D3(BJ) relaxations of a neutral species, with its vibrations, and its single points in four functionals and with spin–orbit coupling, and its ions at that structure, its Hartree–Fock orbitals and its dipole in small fields, in PySCF (18 atoms): 810 s on 8 vCPUs (AMD EPYC).", "ωB97X-D3(BJ) single points of a neutral and its cation, with the neutral's Hartree–Fock orbitals and G0W0 levels, in PySCF (18 atoms): 173 s on 8 vCPUs (Intel Xeon)."]}